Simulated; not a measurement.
{"title": "The residual resistivity of Rh (fcc) with F on sites of Rh, 2.9 for each 100 of all its sites", "composition, at.%": {"Rh": 97.1, "F": 2.9}, "the perfect crystal": "Rh (fcc), Fm-3m (225)", "series": ["The residual resistivity of Rh (fcc) with F on sites of Rh", "The residual resistivity of Rh (fcc) with defects, about 3 for each 100 of all the crystal's sites", "The residual resistivity of metals with F on sites of the host, about 3 for each 100 of all the crystal's sites"], "method": "The Kubo–Greenwood formula, summed by our own script on the levels and velocities of plane-wave PAW DFT in VASP 6.6.1, in r²SCAN, PBEsol and LDA, all on structures that PBEsol relaxed at 520 eV on 2×2×2 k-points. Each method has one self-consistent run on each cell, on 8 other inequivalent k-points, at 400 eV, with a Gaussian smearing of 0.1 eV and the PBE PAW datasets F and Rh. The runs have no spin, and no moments were tried. A periodic cell conducts perfectly by itself, so each one's conductivity, as a mean over directions, was summed with an added scattering rate η of 0.1 to 0.5 eV (a Lorentzian's half width), and fitted to 1/(ρ + aη) + cη. The result is the cells' mean ρ, and the extrapolation is our own. The atoms are at rest, so it leaves out phonons, as well as grain boundaries, surfaces, spin–orbit coupling and localisation beyond the cell.", "structures found by": "Three supercells of different shapes each had 208 Rh sites. In each, 6 random Rh atoms were replaced by F. Each cell was shaken and relaxed on the learned potential PET-MAD, and PBEsol then relaxed its atoms and its cell. The disorder is frozen in, and wasn't annealed. We didn't calculate whether the crystal would hold so much, or would hold it in this form, so a real film may instead have other defects, clusters or a second phase.", "our tests": "We compared about 680 of our results with about 3 defects for each 100 sites, in PBEsol, with the dilute limit by another method and program, which they needn't match exactly. In hosts with ample carriers, about 530 defects with no spin gave a median of 0.99 times that limit, with four fifths between 0.78 and 1.22 times, and all between 0.3 and 2.5. Another 70 weak scatterers, whose limit is under 5 µΩ·cm, gave 0.8 to 2.3 times, and 34 that were run with spin 0.2 to 1.9. In semimetals and other hosts with few carriers, 46 gave 0.1 to 3.3 times. That leaves out the cases that we call unresolved and ten whose guests lay in another place, and no larger amount was compared. The functionals share these errors, so their spread is no bound on them.", "lab check": "This method narrowly passed its lab check on crystals. r²SCAN (or PBEsol, for three with moments) was off by a factor of 1.32 on average, where our limit for passing is 1.35, against the measured residual resistivities of 21 crystals with 2 to 26% of vacancies or solutes. It gave 0.6 to 1.3 times the measured value, but 3.5 times for one nitride whose perfect crystal is unstable. It put in the right order all ten pairs that differ only in amount, and whose measured values differ by over 20%. None had interstitials or exchanged atoms, and none was of NiAl, TiN, Ru, Mo, Rh or Ir.", "doubts": ["Some of these results are doubtful; see the notes after them."], "results": {"r²SCAN": {"the residual resistivity, in µΩ·cm": 10.7, "the same from each cell alone, µΩ·cm": [10, 10.8, 11.4], "the same from η of 0.2 to 0.6 eV, µΩ·cm": 11.3, "the same for the perfect crystal, which should give zero, µΩ·cm": 0.3, "states at the Fermi level, per eV and atom": 1.2, "the perfect crystal's states there": 1.1}, "PBEsol": {"the residual resistivity, in µΩ·cm": 10.8, "the same from each cell alone, µΩ·cm": [9.9, 11.1, 11.5], "the same from η of 0.2 to 0.6 eV, µΩ·cm": 11.5, "the same for the perfect crystal, which should give zero, µΩ·cm": 0.3, "states at the Fermi level, per eV and atom": 1.2, "the perfect crystal's states there": 1.2}, "LDA": {"the residual resistivity, in µΩ·cm": 10.8, "the same from each cell alone, µΩ·cm": [9.9, 11.1, 11.5], "the same from η of 0.2 to 0.6 eV, µΩ·cm": 11.4, "the same for the perfect crystal, which should give zero, µΩ·cm": 0.3, "states at the Fermi level, per eV and atom": 1.2, "the perfect crystal's states there": 1.2}}, "the methods' range, as % of their mean": 1, "the resistivity over the number of defects for each 100 of all the sites, µΩ·cm": {"r²SCAN": 3.7, "PBEsol": 3.7, "LDA": 3.7}, "each element's rough share of the states at the Fermi level within the atoms' spheres, in r²SCAN, %": {"Rh": 100, "F": 0}, "the relaxed cells, in PBEsol": {"density, g/cm³": 12.4, "the perfect crystal's density, g/cm³": 12.7, "swelling over the perfect crystal with as many sites, % by volume (unsure by 0.5 points or more)": -0.2, "the largest principal strain of any cell against the perfect crystal, at equal volumes, % (unsure by up to 2 points)": 0.1, "rms move of the atoms from their sites, Å": 0.11, "shortest and typical distance from an atom of the first element to the nearest of the second, Å": {"F–F": [2.32, 3.93], "F–Rh": [2.13, 2.27], "Rh–Rh": [2.54, 2.65]}}, "the first cell": {"vectors, Å": [[3.776, -9.432, 9.43], [3.771, -7.551, -11.32], [13.198, 5.657, 0.005]], "atoms, Å": [["F", 14.91, -0.37, -4.12], ["F", 11.59, -7.23, 7.24], ["F", 3.74, -1.95, -1.18], ["F", 11.49, 2.2, 2.29], ["F", 3.49, 0.35, -0.52], ["F", 3.97, -1.24, 1.24], ["Rh", 17.05, -3.75, -9.46], ["Rh", 17.01, -5.69, -7.52], ["Rh", 16.98, -7.57, -5.65], ["Rh", 15.08, -11.34, -3.77], ["Rh", 16.97, -9.45, -3.77], ["Rh", 18.86, -7.57, -3.77], ["Rh", 15.08, -13.21, -1.87], ["Rh", 16.97, -11.33, -1.88], ["Rh", 18.86, -9.45, -1.88], ["Rh", 11.31, -5.69, -9.45], ["Rh", 13.18, -3.78, -9.44], ["Rh", 15.09, -1.91, -9.43], ["Rh", 9.41, -9.44, -7.55], ["Rh", 11.31, -7.56, -7.55], ["Rh", 13.17, -5.68, -7.53], ["Rh", 15.09, -3.75, -7.51], ["Rh", 9.43, -11.32, -5.67], ["Rh", 11.31, -9.44, -5.66], ["Rh", 13.19, -7.56, -5.66], ["Rh", 15.08, -5.68, -5.66], ["Rh", 16.99, -3.79, -5.65], ["Rh", 9.42, -13.2, -3.78], ["Rh", 11.31, -11.33, -3.77], ["Rh", 13.19, -9.44, -3.78], ["Rh", 15.09, -7.56, -3.77], ["Rh", 16.97, -5.68, -3.77], ["Rh", 9.41, -15.06, -1.86], ["Rh", 11.32, -13.23, -1.88], ["Rh", 13.2, -11.32, -1.88], ["Rh", 15.08, -9.44, -1.89], ["Rh", 16.98, -7.56, -1.88], ["Rh", 15.09, -11.33, 0.0], ["Rh", 16.98, -9.45, 0.0], ["Rh", 18.87, -7.57, 0.01], ["Rh", 5.67, -7.57, -9.41], ["Rh", 7.53, -5.66, -9.4], ["Rh", 9.42, -3.78, -9.42], ["Rh", 5.69, -9.44, -7.56], ["Rh", 7.55, -7.54, -7.52], ["Rh", 9.43, -5.66, -7.54], ["Rh", 11.31, -3.78, -7.54], ["Rh", 13.19, -1.9, -7.54], ["Rh", 15.08, 0.0, -7.53], ["Rh", 5.65, -11.33, -5.68], ["Rh", 7.55, -9.45, -5.67], ["Rh", 9.43, -7.55, -5.66], ["Rh", 11.32, -5.67, -5.66], ["Rh", 13.19, -3.79, -5.65], ["Rh", 15.1, -1.95, -5.71], ["Rh", 7.53, -11.32, -3.78], ["Rh", 9.43, -9.45, -3.77], ["Rh", 11.31, -7.56, -3.76], ["Rh", 13.2, -5.67, -3.76], ["Rh", 15.09, -3.77, -3.77], ["Rh", 7.56, -13.22, -1.89], ["Rh", 9.43, -11.33, -1.88], ["Rh", 11.31, -9.44, -1.88], ["Rh", 13.2, -7.56, -1.88], ["Rh", 15.09, -5.67, -1.88], ["Rh", 16.97, -3.79, -1.88], ["Rh", 7.55, -15.11, 0.01], ["Rh", 9.43, -13.21, 0.01], ["Rh", 11.32, -11.32, 0.0], ["Rh", 13.21, -9.45, 0.01], ["Rh", 15.09, -7.56, 0.0], ["Rh", 16.98, -5.67, 0.01], ["Rh", 13.19, -11.32, 1.9], ["Rh", 15.1, -9.45, 1.89], ["Rh", 16.96, -7.55, 1.89], ["Rh", 3.8, -7.55, -7.54], ["Rh", 5.66, -5.66, -7.54], ["Rh", 7.54, -3.77, -7.53], ["Rh", 5.67, -7.56, -5.66], ["Rh", 7.54, -5.66, -5.64], ["Rh", 9.43, -3.78, -5.65], ["Rh", 11.31, -1.9, -5.66], ["Rh", 13.16, 0.01, -5.68], ["Rh", 5.66, -9.44, -3.77], ["Rh", 7.54, -7.56, -3.77], ["Rh", 9.45, -5.66, -3.77], ["Rh", 11.32, -3.76, -3.75], ["Rh", 13.17, -1.92, -3.75], ["Rh", 5.67, -11.34, -1.88], ["Rh", 7.55, -9.45, -1.88], ["Rh", 9.42, -7.55, -1.88], ["Rh", 11.31, -5.67, -1.88], ["Rh", 13.19, -3.78, -1.87], ["Rh", 15.09, -1.91, -1.87], ["Rh", 7.54, -11.33, 0.0], ["Rh", 9.43, -9.44, 0.01], ["Rh", 11.31, -7.55, 0.0], ["Rh", 13.2, -5.67, 0.0], ["Rh", 15.08, -3.78, 0.01], ["Rh", 7.54, -13.21, 1.9], ["Rh", 9.42, -11.33, 1.89], ["Rh", 11.31, -9.44, 1.89], ["Rh", 13.2, -7.56, 1.89], ["Rh", 15.09, -5.66, 1.89], ["Rh", 16.97, -3.77, 1.89], ["Rh", 13.19, -9.45, 3.78], ["Rh", 15.07, -7.55, 3.79], ["Rh", 16.97, -5.67, 3.78], ["Rh", 3.79, -5.66, -5.66], ["Rh", 5.64, -3.78, -5.64], ["Rh", 7.53, -1.9, -5.65], ["Rh", 3.79, -7.56, -3.75], ["Rh", 5.64, -5.66, -3.77], ["Rh", 7.54, -3.79, -3.77], ["Rh", 9.42, -1.89, -3.76], ["Rh", 11.32, -0.02, -3.76], ["Rh", 13.19, 1.87, -3.76], ["Rh", 5.66, -7.56, -1.88], ["Rh", 7.54, -5.67, -1.88], ["Rh", 9.42, -3.78, -1.88], ["Rh", 11.31, -1.88, -1.87], ["Rh", 13.2, -0.01, -1.87], ["Rh", 5.66, -9.45, 0.01], ["Rh", 7.54, -7.57, 0.0], ["Rh", 9.42, -5.66, 0.01], ["Rh", 11.31, -3.78, 0.01], ["Rh", 13.19, -1.9, 0.01], ["Rh", 15.08, -0.02, -0.01], ["Rh", 5.66, -11.33, 1.89], ["Rh", 7.54, -9.45, 1.89], ["Rh", 9.42, -7.55, 1.89], ["Rh", 11.31, -5.67, 1.89], ["Rh", 13.19, -3.78, 1.89], ["Rh", 15.09, -1.9, 1.89], ["Rh", 7.54, -11.33, 3.8], ["Rh", 9.43, -9.45, 3.78], ["Rh", 11.31, -7.56, 3.79], ["Rh", 13.21, -5.66, 3.77], ["Rh", 15.09, -3.78, 3.78], ["Rh", 13.23, -7.57, 5.64], ["Rh", 15.1, -5.67, 5.67], ["Rh", 16.99, -3.79, 5.68], ["Rh", 5.66, -13.2, 3.78], ["Rh", 3.74, -3.78, -3.74], ["Rh", 5.62, -1.91, -3.74], ["Rh", 7.52, -0.03, -3.76], ["Rh", 3.76, -5.67, -1.9], ["Rh", 5.67, -3.81, -1.9], ["Rh", 7.51, -1.87, -1.87], ["Rh", 9.42, -0.02, -1.87], ["Rh", 11.29, 1.87, -1.85], ["Rh", 13.22, 3.75, -1.87], ["Rh", 3.78, -7.56, 0.0], ["Rh", 5.66, -5.68, 0.0], ["Rh", 7.54, -3.78, 0.0], ["Rh", 9.43, -1.89, 0.01], ["Rh", 11.32, 0.02, 0.02], ["Rh", 13.2, 1.87, 0.0], ["Rh", 5.66, -7.56, 1.9], ["Rh", 7.54, -5.68, 1.89], ["Rh", 9.42, -3.77, 1.89], ["Rh", 11.32, -1.87, 1.9], ["Rh", 13.2, -0.02, 1.89], ["Rh", 5.66, -9.45, 3.78], ["Rh", 7.55, -7.56, 3.78], ["Rh", 9.42, -5.66, 3.77], ["Rh", 11.31, -3.79, 3.79], ["Rh", 13.2, -1.9, 3.78], ["Rh", 15.09, -0.02, 3.78], ["Rh", 5.68, -11.36, 5.67], ["Rh", 7.55, -9.45, 5.67], ["Rh", 9.43, -7.55, 5.64], ["Rh", 11.3, -5.63, 5.63], ["Rh", 13.22, -3.79, 5.66], ["Rh", 15.09, -1.91, 5.67], ["Rh", 13.23, -5.64, 7.58], ["Rh", 15.08, -3.8, 7.56], ["Rh", 1.87, -3.84, -1.93], ["Rh", 5.73, 0.06, -1.92], ["Rh", 3.77, -3.85, 0.03], ["Rh", 5.66, -1.91, -0.01], ["Rh", 7.53, 0.02, -0.01], ["Rh", 9.45, 1.87, 0.05], ["Rh", 11.32, 3.76, 0.01], ["Rh", 3.77, -5.65, 1.87], ["Rh", 5.66, -3.78, 1.9], ["Rh", 7.5, -1.88, 1.86], ["Rh", 9.44, 0.0, 1.88], ["Rh", 3.77, -7.55, 3.77], ["Rh", 5.65, -5.66, 3.77], ["Rh", 7.54, -3.77, 3.76], ["Rh", 9.42, -1.89, 3.77], ["Rh", 11.31, -0.03, 3.79], ["Rh", 5.65, -7.54, 5.65], ["Rh", 7.54, -5.67, 5.67], ["Rh", 9.41, -3.77, 5.66], ["Rh", 11.31, -1.89, 5.67], ["Rh", 5.62, -9.44, 7.48], ["Rh", 7.59, -7.51, 7.49], ["Rh", 9.42, -5.64, 7.55], ["Rh", 1.87, -1.93, 0.01], ["Rh", 5.7, 1.89, -0.02], ["Rh", 1.88, -3.79, 1.89], ["Rh", 5.63, 0.02, 1.9], ["Rh", 3.77, -3.76, 3.75], ["Rh", 3.77, -5.66, 5.65], ["Rh", 3.77, -7.54, 7.54], ["Rh", 0.03, 0.01, 0.0]]}, "notes_on_the_results": {"doubts": ["In the relaxation up to 3 of a cell's atoms on sites moved by over 0.6 Å, so many of its defects may have changed their form, and the name says only how they began."]}, "run_times": ["relaxations with the learned potential PET-MAD, and not DFT, 4 runs (208 atoms): 39 to 222 s each on 4 vCPUs (AMD EPYC, Intel Xeon).", "PBEsol relaxation, in VASP, 4 runs (208 atoms): 2,397 to 11,012 s each on 32 vCPUs (AMD EPYC).", "r²SCAN single point with optical matrix elements, in VASP, 6 runs (208 atoms): 2,450 to 5,020 s each on 32 vCPUs (AMD EPYC, Intel Xeon).", "PBEsol single point with optical matrix elements, in VASP, 6 runs (208 atoms): 1,592 to 4,185 s each on 32 vCPUs (AMD EPYC, Intel Xeon).", "LDA single point with optical matrix elements, in VASP, 6 runs (208 atoms): 1,404 to 6,541 s each on 32 vCPUs (AMD EPYC, Intel Xeon)."]}